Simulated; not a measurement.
{"title": "Diffusion of Cr through Zr, by vacancies", "series": ["Cr in elemental metals, on the host's site", "Guests in Zr, on the host's site"], "method": "Plane-wave PAW DFT in our DFT code, in a neutral periodic cell of the ideal crystal, of fixed size, at 0 K, with no zero-point energy or spin–orbit coupling. The learned potential PET-MAD-S 1.6 proposed starting structures, and gives none of the values. r²SCAN relaxed them with quicker settings: a 2×2×2 k-mesh, a smearing of 0.2 eV, coarser grids, larger cores for a host's late metals, and plane waves that fade out around 390 eV. r²SCAN's energies are single points at those structures, on a 5×5×4 mesh (interpolated from a coarser one) with that cutoff at 510 eV and a search for lower electronic and magnetic states, and are extrapolated from a smearing of 0.1 eV to none. PBEsol, RPBE and optB86b-vdW gave single points on the coarse mesh, with spin only where r²SCAN has moments and with those structures stretched to each one's own lattice, and take r²SCAN's correction for the mesh.", "search": "The potential found 11 forms and tried 74 paths between them. r²SCAN then made 16 relaxations, screened the saddles that could matter by single points, and made 8 climbing-image elastic bands, from bent starts. No saddle's vibrations were calculated. The search allows one vacancy, within 5.8 Å of the guest, and at most one host atom on a wrong site, so it leaves out clusters of vacancies. This is diffusion through the perfect lattice, while in a real film grain boundaries are often much faster.", "definitions": "The migration barrier is the highest saddle of the lowest path found on which the guest can travel without end, over the defect's lowest form. The pair has to travel as a whole, so the vacancy must also get round the guest, or leave it and come back. A binding energy is positive where the two attract. The activation energies are the highest saddle over the lone guest on its site, with and without the cost of making the vacancy, and hold at low temperature while few guests are paired. But where a vacancy costs less than the binding energy, most guests on these sites are paired in equilibrium, so the one with equilibrium vacancies counts from the pair, and equals the migration barrier. Clusters aren't allowed for. A guest that prefers another sort of site has to pay that difference too. A removed host atom joins the host. A relaxation volume is by how much the defect would swell the crystal at a fixed shape (which the bulk modulus also assumes), and directions are on the conventional cell's three axes.", "known_errors": "Against measurements, the main method's activation energies were 7% off on average (0.23 eV, and at worst 32% too low, for Pt in Pt) for self-diffusion in 9 metals, and 6% off on average (0.22 eV, and at worst 17% too high, for Al in Zr) for 14 solutes in Ni, W, Ti and Zr. Differences between guests in one host were off by 0.28 eV, which is 74% of their mean size, and 10 of the 11 over 0.3 eV had the right sign. That misses our mark for the differences. The barrier wasn't checked apart from the other terms. In tests, a final mesh 1.6 times as dense moved 9 barriers by 0.01 eV on average (0.4% of their size, and 0.03 eV at most), and 21 vacancies' formation energies by 0.03 eV on average (1.4% of their size, and 0.13 eV at most). Cells of twice the size moved 14 barriers by 0.09 eV on average (3.0% of their size, and 0.39 eV at most), and 12 vacancies' formation energies by 0.07 eV on average (2.3% of their size, and 0.29 eV at most). VASP in our DFT code's place moved 7 barriers by 0.01 eV on average (0.3% of their size, and 0.02 eV at most), and 4 vacancies' formation energies by 0.01 eV on average (0.3% of their size, and 0.02 eV at most). The search can miss a lower path or form. Of 53 routes that a test searched again, twice as hard and with other potentials, 4 ended with a saddle or a resting form over 0.1 eV lower, and 2 with one that much higher, by up to 23% of the barrier. Binding energies are less sure in proportion. The denser mesh moved 7 of them by 0.03 eV on average (9% of their size, and 0.06 eV at most), and the larger cells moved 10 by 0.04 eV (10%, and 0.14 eV at most).", "host": {"name": "Zr", "structure": "hexagonal close-packed", "space_group": "P6_3/mmc (194)", "r²SCAN lattice constants, Å": [3.245, 3.245, 5.155], "r²SCAN bulk modulus, GPa": 95, "supercell": "96 sites, at least 12.98 Å from their images"}, "values": {"migration barrier, eV": {"r²SCAN": 0.81, "PBEsol": 0.79, "RPBE": 0.74, "optB86b-vdW": 0.76}, "vacancy's formation energy, eV": {"r²SCAN": 2.29, "PBEsol": 2.18, "RPBE": 2.05, "optB86b-vdW": 2.17}, "activation energy with equilibrium vacancies, eV": {"r²SCAN": 3.06, "PBEsol": 2.97, "RPBE": 2.79, "optB86b-vdW": 2.93}, "binding energy of the lowest pair, eV": {"r²SCAN": 0.04, "PBEsol": 0.0, "RPBE": 0.0, "optB86b-vdW": 0.0}, "activation energy at a fixed concentration of vacancies, eV": {"r²SCAN": 0.77, "PBEsol": 0.79, "RPBE": 0.74, "optB86b-vdW": 0.77}, "r²SCAN binding energy of a pair 5.59 Å apart, partly with the quicker settings, eV": -0.06, "the path's highest hop that moves the guest": {"in which": "the guest moves 3.27 Å", "its top over the lowest pair, eV": {"r²SCAN": 0.81, "PBEsol": 0.79, "RPBE": 0.74, "optB86b-vdW": 0.76}}, "directions": "That barrier is for travel within the (0 0 1) plane or any equivalent. A vacancy that goes further than 5.8 Å from the guest wasn't tried, and might open more directions at that barrier.", "migration barrier in all three dimensions (an upper bound), eV": {"r²SCAN": 0.85, "PBEsol": 0.8, "RPBE": 0.75, "optB86b-vdW": 0.76}, "agreement": "r²SCAN, PBEsol, RPBE and optB86b-vdW put the migration barrier from 0.74 to 0.81 eV, a spread of 9% of r²SCAN's value."}, "rates": {"about": "Each is log₁₀ of a rate in s⁻¹, as ν exp(−E/kT) with that functional's energy. ν is 2.5 THz, the frequency in a sine-shaped well of the limiting hop's r²SCAN height, length and mass. That leaves out the entropy and the number of equivalent hops, which can add two or more decades, and an error of 0.1 eV is 0.75 decades at 400 °C.", "one pair's passages over the highest saddle": {"100 °C": {"r²SCAN": 1.5, "PBEsol": 1.7, "RPBE": 2.5, "optB86b-vdW": 2.1}, "400 °C": {"r²SCAN": 6.3, "PBEsol": 6.5, "RPBE": 6.9, "optB86b-vdW": 6.7}, "800 °C": {"r²SCAN": 8.6, "PBEsol": 8.7, "RPBE": 8.9, "optB86b-vdW": 8.8}}, "one guest atom's, with equilibrium vacancies": {"100 °C": {"r²SCAN": -28.9, "PBEsol": -27.7, "RPBE": -25.2, "optB86b-vdW": -27.2}, "400 °C": {"r²SCAN": -10.5, "PBEsol": -9.8, "RPBE": -8.5, "optB86b-vdW": -9.6}, "800 °C": {"r²SCAN": -2.0, "PBEsol": -1.5, "RPBE": -0.7, "optB86b-vdW": -1.4}}}, "the lowest form, in r²SCAN": {"form": "The guest is on a site of Zr, 0.04 Å from its centre. Empty site: Zr (3.2 Å from the guest).", "guest's nearest atoms' distances, Å": {"Zr": [3.1, 3.1, 3.1, 3.12, 3.12, 3.18, 3.18, 3.19, 3.2, 3.25, 3.25]}, "guest's moment, μB": 3.71, "relaxation volume, Å³": -16.5, "atoms around the guest (x y z from it, Å)": "Zr 1.64 -0.95 -2.45; Zr 0.12 1.79 2.53; Zr -1.49 -1.00 2.53; Zr -1.57 -0.94 -2.52; Zr 0.03 1.83 -2.53; Zr 1.56 -2.77 0.09; Zr 3.18 0.03 0.09; Zr -1.61 2.76 0.03; Zr -3.20 0.01 0.03; Zr -1.57 -2.84 -0.01; Zr 1.68 2.79 -0.01"}, "the highest saddle, in r²SCAN": {"on a hop in which": "the guest moves 3.27 Å", "guest's nearest atoms' distances, Å": {"Zr": [2.68, 3.0, 3.01, 3.21, 3.31, 3.32, 3.32, 3.33]}, "guest's moment, μB": 3.86, "relaxation volume, Å³": -14.4, "atoms around the guest (x y z from it, Å)": "Zr 0.01 2.68 0.01; Zr 0.01 -1.44 -2.64; Zr 0.01 -1.44 2.65; Zr 0.01 -3.21 0.01; Zr -1.57 1.46 -2.53; Zr 1.59 1.45 -2.53; Zr -1.57 1.46 2.54; Zr 1.59 1.45 2.54"}, "path": {"about": "Energies here are r²SCAN's with the quicker settings, over form A, which is the lowest with the final ones. These hops can be repeated without end, and each round advances the guest by 2.81 Å along [1 -1 0] on average.", "forms": {"A": {"energy, eV": 0.0, "form": "The guest is on a site of Zr, 0.04 Å from its centre. Empty site: Zr (3.2 Å from the guest)."}, "B": {"energy, eV": 0.08, "form": "The guest is on a site of Zr, 0.08 Å from its centre. Empty site: Zr (3.3 Å from the guest)."}}, "hops": [{"from": "A", "to": "A", "in which": "an atom of Zr moves 3.03 Å", "top, eV": 0.4}, {"from": "A", "to": "B", "in which": "an atom of Zr moves 2.98 Å", "top, eV": 0.52}, {"from": "B", "to": "B", "in which": "the guest moves 3.27 Å", "top, eV": 0.82}, {"from": "B", "to": "A", "in which": "an atom of Zr moves 2.98 Å", "top, eV": 0.52}]}, "run_times": ["r²SCAN relaxation of the perfect supercell, in our DFT code (96 atoms): 91 s on 16 vCPUs (AMD EPYC).", "r²SCAN single points at the full cutoff, on the fine mesh with a search for lower electronic states, and on the coarse mesh, in our DFT code, 2 runs (95 to 96 atoms): 643 to 690 s each on 32 vCPUs (AMD EPYC).", "single points in PBEsol, RPBE, optB86b-vdW, in our DFT code, 2 runs (95 to 96 atoms): 165 to 177 s each on 8 vCPUs (AMD EPYC).", "relaxations of a reference crystal or molecule in each functional, in our DFT code, 4 runs (2 atoms): 7 to 24 s each on 8 vCPUs (AMD EPYC).", "a search for forms and paths with the learned potential PET-MAD-S 1.6, which only proposes structures (95 atoms): 595 s on 8 vCPUs (AMD EPYC).", "a stretch of the search for the lowest path, which is many r²SCAN relaxations and elastic bands, in our DFT code, 6 runs (95 atoms): 3 to 5,541 s each on 16 vCPUs (AMD EPYC).", "r²SCAN single points at the full cutoff, on the fine mesh with a search for lower electronic states, and on the coarse mesh, in our DFT code, 5 runs (95 to 96 atoms): 36 to 44 s each on one H100.", "single points in PBEsol, RPBE, optB86b-vdW, in our DFT code, 2 runs (95 to 96 atoms): 46 to 117 s each on one H100.", "a search for single sites' forms with the learned potential PET-MAD-S 1.6, which only proposes structures, 2 runs (95 to 96 atoms): 112 to 129 s each on 4 vCPUs (AMD EPYC).", "r²SCAN relaxations of one site, in our DFT code, 2 runs (95 to 96 atoms): 86 to 361 s each on 8 vCPUs (AMD EPYC)."]}